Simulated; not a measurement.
{"formula": "SrNi3", "space_group": "R-3m", "property": "relaxed structure and formation energy", "method": {"name": "r²SCAN", "program": "dft", "known_error": "On magnetic metals in our tests, it missed measured formation enthalpies by 0.08 eV per atom and volumes by 2% on average. Its competing phases and elements may have used any of our builds. Put on one zero, their energies agreed within 0.13 meV per atom in nine of ten, but about one magnetic run in fifty ended in another state."}, "notes": ["A learned potential took the relaxation's first steps, and DFT finished it. No distortion of lower symmetry was looked for, except any that an order of spins or orbitals brings, so the crystal may be unstable against one.", "The hull is built from a list of measured and predicted phases of these elements, in the same method. Most of those were relaxed by a learned potential and then loosely by DFT, which in a few left the potential's cell as it was.", "In our tests the cohesive energies of 22 transition metals missed by 0.4 eV per atom on average, and a compound carries its elements' errors in proportion.", "The states at the Fermi level are averaged over about 0.1 eV.", "A label such as Ni1 counts that element's sites, in the structure's order."], "caution": "Some of these results are doubtful; see the notes after them.", "structure": {"cell": {"a": 4.038, "c": 15.322}, "sites": [["Sr", "3a", 0, 0, 0], ["Ni", "3b", 0, 0, 0.5], ["Ni", "6c", 0, 0, 0.1847]], "relaxed_in": "r²SCAN", "before_relaxation": {"source": "a calculated one from the Alexandria database", "space_group": "R-3m", "cell": {"a": 4.08, "c": 15.356}, "sites": [["Sr", "3a", 0, 0, 0], ["Ni", "3b", 0, 0, 0.5], ["Ni", "6c", 0, 0, 0.1856]]}}, "values": {"formation_energy_eV_per_atom": -0.004, "energy_above_hull_meV_per_atom": 27, "cohesive_energy_eV_per_atom": 3.94, "band_gap_eV": 0.0, "states_at_fermi_level_per_eV_per_atom": 0.91, "unenhanced_sommerfeld_coefficient_mJ_per_K2_per_mol_of_atoms": 2.15, "density_g_per_cm3": 6.07, "volume_Å3_per_atom": 18.03, "magnetic_order": "ferromagnetic", "kind_of_order_is_decided_in_this_method": false, "net_moment_μB_per_formula_unit": 0.89, "dimensions_of_bonding": 3, "is_polar": false, "nearest_neighbours_Å": {"Ni–Ni": 2.35, "Sr–Ni": 2.83}, "neighbours": {"Sr": "14 Ni (2 at 2.83, 6 at 3.26 and 6 at 3.46 Å, the nearest two 180° apart)", "Ni1": "6 Ni at 2.35 Å and 6 Sr at 3.46 Å [distorted icosahedron]", "Ni2": "6 Ni (3 at 2.35 and 3 at 2.40 Å) and 4 Sr (1 at 2.83 and 3 at 3.26 Å)"}, "lowest_mixture_of_other_formulas": [{"formula": "Sr2Ni3", "space_group": "P-3m1", "share_of_atoms": 0.625, "formation_energy_eV_per_atom": -0.048, "structure_is_from": "OQMD"}, {"formula": "Ni", "share_of_atoms": 0.375}], "energy_above_that_mixture_meV_per_atom": 27}, "notes_on_the_results": {"notes": ["The formation energy is relative to fcc Sr (ferromagnetic in r²SCAN, unlike the real metal; the moments lower that metal by about 8 meV per Sr atom) and ferromagnetic fcc Ni.", "Another structure of this formula, one from Alexandria in space group P6_3/mmc, lies 1 meV per atom above the crystal, which counts as a tie, and has nearly the same volume.", "The magnetic order is undecided, since the lowest states are too close to rank with confidence. DFT often gives a metal weak moments that the real one lacks, so this one's may not be real."]}, "run_times": {"relaxation_and_ground_state": ["The learned potential PET-OMat, first guess at the structure, which DFT may not use (4 atoms): 9 s on 4 vCPUs (Intel Xeon).", "r²SCAN single point, 10 runs: from 6 s (4 atoms, 196 k-points, spin-polarised) to 19 s (8 atoms, 392 k-points, spin-polarised, light settings) on 4 vCPUs (AMD EPYC), summing to 2.1 min.", "r²SCAN single point, 5 runs (8 atoms, spin-polarised): from 8 s (350 k-points, light settings) to 32 s (2,000 k-points) on 16 vCPUs (AMD EPYC), summing to 70 s.", "r²SCAN relaxation, 3 runs (4 atoms): from 10 s (675 k-points, spin-polarised, 5 steps) to 29 s (4,000 k-points, spin-polarised, 5 steps) on 16 vCPUs (AMD EPYC), summing to 56 s.", "r²SCAN relaxation (4 atoms, 675 k-points, 5 steps): 10 s on 4 vCPUs (AMD EPYC).", "r²SCAN single point with band energies (4 atoms, 4,000 k-points, bands at 366 k-points, spin-polarised): 21 s on 16 vCPUs (AMD EPYC).", "Together these used 49 vCPU-minutes."]}}